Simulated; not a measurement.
{"formula": "HfZr2Ni2Pd2As4", "space_group": "Pm", "property": "orbital make-up of the electronic states", "method": {"name": "r²SCAN, with Löwdin's projections of the states", "program": "our DFT code", "known_error": "In our tests on 61 crystals, our DFT code and VASP agreed within 0.05 eV on a centre and 1 point on a share nine times in ten, but another choice of orbitals often changes a share by 10 to 60% of itself, and typically moves a centre by 0.1 eV, or by 0.3 for an early metal's d and 0.7 for a metal's p."}, "notes": ["Our DFT code projects the states on free atoms' orbitals, made orthogonal by Löwdin's method, and our own script averages over energy, so counts and shares are approximate.", "A shell's centre is the mean energy of the middle 80% of its filled states, over all its element's atoms, and its marks are the means around their 10% and 90% points. Its count includes its share of the bonds, so a formally empty shell has one too.", "Energies are from the Fermi level, and states are counted down to −12 eV, or −17 for Hf 5d, Zr 4d, As 4s and As 4p. A shell may have gaps between its marks, so its centre is a mean and needn't be a level. Weight in a distant band can pull a mark far out, and the centre too.", "Densities of states are of both spins, and are converged to about 5%, except beside narrow peaks and in dips. Those at the Fermi level are averaged over about 0.1 eV, so beside a steep edge they take in its tail.", "The rest of the states lies in shells that aren't named, such as most elements' outer s, or in no orbital, as between the atoms. Most metals' empty p shells aren't projected on, so their neighbours' counts and shares take in part of that weight.", "These states are calculated without spin–orbit coupling, which would split Hf 5d."], "structure": {"cell": {"a": 6.595, "b": 3.861, "c": 7.388, "beta": 91.04}, "sites": [["Hf", "1a", 0, 0, 0], ["Zr", "1b", 0.0661, 0.5, 0.6148], ["Zr", "1b", 0.5546, 0.5, 0.4806], ["Ni", "1a", 0.9101, 0, 0.3606], ["Ni", "1b", 0.151, 0.5, 0.2491], ["Pd", "1a", 0.3753, 0, 0.7455], ["Pd", "1b", 0.6774, 0.5, 0.873], ["As", "1a", 0.2755, 0, 0.399], ["As", "1a", 0.7804, 0, 0.6662], ["As", "1b", 0.282, 0.5, 0.9504], ["As", "1b", 0.7826, 0.5, 0.1961]], "relaxed_in": "r²SCAN", "starting_structure": "a calculated one from the Open Quantum Materials Database"}, "values": {"filled_shells": {"Hf 5d": {"electrons_per_atom": 3.0, "centre_eV": -3.31, "lower_mark_eV": null, "upper_mark_eV": -0.9}, "Zr 4d": {"electrons_per_atom": 3.1, "centre_eV": -3.04, "lower_mark_eV": -7.8, "upper_mark_eV": -0.8}, "Ni 3d": {"electrons_per_atom": 8.9, "centre_eV": -2.37, "lower_mark_eV": -4.2, "upper_mark_eV": -1.0}, "Pd 4d": {"electrons_per_atom": 9.2, "centre_eV": -3.69, "lower_mark_eV": -5.5, "upper_mark_eV": -1.8}, "As 4s": {"electrons_per_atom": 1.5, "centre_eV": -12.21, "lower_mark_eV": -13.0, "upper_mark_eV": -8.1}, "As 4p": {"electrons_per_atom": 3.8, "centre_eV": -4.32, "lower_mark_eV": -6.4, "upper_mark_eV": -1.3}}, "states_at_the_fermi_level_per_eV_per_atom": 0.13, "mean_states_per_eV_per_atom_in_ranges_from_the_fermi_level": {"−1.5 to 0 eV": 0.53, "−0.3 to 0 eV": 0.16, "0 to 0.3 eV": 0.33, "0 to 1.5 eV": 0.5}, "shares_at_the_fermi_level_percent": {"Zr 4d": 31, "Ni 3d": 24, "As 4p": 19, "Hf 5d": 11, "Pd 4d": 9, "As 4s": 1, "the rest": 5}, "states_at_the_fermi_level_per_eV_per_atom_of_its_element": {"Hf 5d": 0.15, "Zr 4d": 0.21, "Ni 3d": 0.16, "Pd 4d": 0.063, "As 4s": 0.004, "As 4p": 0.068}}, "ground_state": {"method": "r²SCAN", "program": "our DFT code", "energy_above_hull_meV_per_atom": 12, "magnetic_order": "none"}, "notes_on_the_results": {"notes": ["Part of Hf 5d lies far down, among the s bands, which pull its lower mark down to −8.6 eV, so that isn't given as a value.", "Within 1.5 eV of the Fermi level the density of states, per eV and atom and averaged over about 0.1 eV, is highest (1.09) at −0.80 eV. Within 1.5 eV of the Fermi level it is lowest (0.12) at −0.05 eV."]}, "run_times": {"this_property": ["Our DFT code, r²SCAN single point with density of states (11 atoms, 270 k-points, 1,530-point k-mesh for the density of states): 1.8 min on 16 vCPUs (AMD EPYC)."]}}